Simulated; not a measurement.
{"formula": "Na2GaPuBr6", "space_group": "R3", "property": "effective masses", "method": {"name": "r²SCAN+rVV10 without spin–orbit coupling or phonons, as the bare bands' conductivity masses, averaged over each edge's carriers at 300 K", "program": "The DFT code and BoltzTraP2 26.3.1"}, "notes": ["A carrier's mass is the harmonic mean over directions.", "The distance to the next band is the least at one k-point, among the states within 0.1 eV of the edge.", "The masses are averaged over magnetic domains.", "A density-of-states mass is that of one band with both spins which would hold as many carriers.", "The moments are held in their order, which a real crystal may have lost at 300 K. Another order, even of nearly the same energy, can halve or double a heavy mass.", "Values are capped at 50 mₑ. A heavier mass is only rough, and the interpolation's noise can make it far too light.", "In reality an actinide's 5f bands are much changed by spin–orbit coupling and by correlation, which are left out, so the figures for any edge that is made of them are only a rough guide.", "Coordinates of k are in the reciprocal axes of the conventional cell.", "The remaining notes are on the crystal's structure and ground state.", "A partly filled 5f shell has several states in r²SCAN, and a calculation can end in one that is up to 0.1 eV per atom above the lowest, with another gap and another ranking of the magnetic orders.", "r²SCAN puts the filled 5f levels of plutonium too high and the empty ones too low, so the real gap may be much wider than r²SCAN's, as it was by 1.5 to 2 eV in our tests of three dioxides.", "With spin–orbit coupling a gap in r²SCAN+rVV10 is usually too narrow, so it needn't be nearer the real one than the gap without.", "r²SCAN+rVV10 can choose the wrong magnetic order, or give one to a crystal that really has none."], "caution": "Some of these results are doubtful; see the notes after them.", "structure": {"cell": {"a": 7.386, "c": 20.201}, "sites": [["Na", "3a", 0, 0, 0], ["Na", "3a", 0, 0, 0.4892], ["Ga", "3a", 0, 0, 0.1932], ["Pu", "3a", 0, 0, 0.6816], ["Br", "9b", 0.0249, 0.7112, 0.5905], ["Br", "9b", 0.0163, 0.3403, 0.7551]], "relaxed_in": "r²SCAN+rVV10", "starting_structure": "a calculated one from the Alexandria database"}, "values": {"electron_mass_mₑ": 37, "electron_masses_by_direction_mₑ": {"in the ab plane": 43, "along c": 30}, "electron_density_of_states_mass_mₑ": 16, "effective_density_of_conduction_states_at_300_K_per_cm3": 1.7e+21, "conduction_bottom_at": "zone-boundary point k = (0, 0.5, 1)", "distance_to_the_next_conduction_band_of_its_spin_eV": 0.0, "distance_to_the_conduction_bottom_of_the_other_spin_eV": 1.66, "hole_mass_mₑ": "over 50", "hole_masses_by_direction_mₑ": {"in the ab plane": "over 50", "along c": "over 50"}, "hole_density_of_states_mass_mₑ": 23, "effective_density_of_valence_states_at_300_K_per_cm3": 2.8e+21, "valence_top_at": "Γ", "distance_to_the_next_valence_band_of_its_spin_eV": 0.12, "distance_to_the_valence_top_of_the_other_spin_eV": 0.64}, "ground_state": {"method": "r²SCAN+rVV10", "program": "dft", "energy_above_hull_meV_per_atom": 70, "magnetic_order": "ferromagnetic", "kind_of_order_is_decided_in_this_method": false}, "notes_on_the_results": {"notes": ["The valence band comes within 0.02 eV of its top at the zone-boundary point k = (0, 0.5, 1) too.", "Holes, whose edge lies at Γ: 4300 mₑ in the ab plane and 4700 along c, with a harmonic mean of 4400. Their band comes within 0.02 eV of that edge at the zone-boundary point k = (0, 0.5, 1), where the gap counts as direct. Their density-of-states mass, that of one band with both spins which would hold as many carriers as all their valleys do, is 23.4 mₑ. At the edge's own wavevector, the next band of its spin lies 0.24 eV lower. Among the states within 0.1 eV of the edge, that vertical distance falls to about 0.12 eV. The other spin's edge lies about 0.64 eV lower.", "HSE06 puts the valence top at zone-boundary point k = (0, 0, 1.5), so the holes' masses may differ from these.", "The gap of these bands, 1.09 eV, is well under HSE06's, 2.84, so their edges may be other states than the real ones, or have other shapes.", "The remaining notes are on the crystal's structure and ground state.", "The ground state's moments on plutonium are the spins alone, without the orbital moments that spin–orbit coupling brings. The real moments on plutonium, and their order, may be quite different, or they may vanish.", "The magnetic order is undecided, since the lowest states are too close to rank with confidence.", "A distortion to a lower symmetry shifts atoms by up to 0.04 Å, which is averaged out in the structure that is given."], "on_the_method": {"known_error": "We have no test on magnets or on bands as narrow as its electrons' and holes', whose masses depend strongly on the functional, and whose real carriers often hop as small polarons."}}, "run_times": {"this_property": ["r²SCAN+rVV10 single point with band energies, 5 runs (10 atoms, 5×5×5 k-mesh, spin-polarised): from 4.7 min (bands at 2 k-points) to 7.3 min (bands at 320 k-points) on 16 vCPUs, summing to 29 min.", "BoltzTraP2, band interpolation and Boltzmann transport (10 atoms, 6 bands, 160 irreducible k-points): 5 s on 4 vCPUs (AMD EPYC).", "Together these used 7.8 vCPU-hours."]}}